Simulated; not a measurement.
{"material": "amorphous Sb₅₇Ge₁₃Se₃₀", "nominal_atomic_percent": {"Ge": 13.0, "Sb": 57.0, "Se": 30.0}, "how_its_cells_were_made": "A learned potential (a NEP) cooled 6 melts of about 100 atoms (starting temperature 1200 K) at 0.7 to 2.1 K/ps, under 0.3 GPa, and another, PET-MAD, annealed them. VASP, in r²SCAN+rVV10 without spin, then relaxed each glass's atoms and volume at 0 K. The melts were cooled under a load, which was chosen to bring six trial glasses near their measured densities. So fast a quench leaves more disorder than a real glass has, and the composition may really crystallise or unmix.", "cell": "Number 2 of 6. One cell's values scatter about the glass's.", "atoms_in_the_cell": {"Ge": 13, "Sb": 58, "Se": 30}, "structure": {"method": "A learned potential's quench, last relaxed in r²SCAN+rVV10 by our DFT code.", "cubic_cell_side_angstrom": 14.501, "positions_angstrom": {"Ge": [[14.47, 3.71, 12.77], [14.29, 8.73, 5.12], [10.42, 7.52, 11.65], [8.94, 7.13, 8.54], [12.2, 11.15, 12.86], [8.52, 1.37, 7.71], [1.12, 8.92, 12.92], [0.58, 5.18, 3.57], [6.43, 7.33, 6.1], [7.7, 11.35, 12.21], [11.43, 11.91, 10.59], [1.02, 12.11, 0.72], [12.01, 0.77, 5.31]], "Sb": [[8.93, 8.44, 6.23], [1.35, 7.57, 0.77], [1.91, 12.09, 7.12], [8.95, 10.86, 0.7], [4.04, 10.16, 7.56], [7.94, 8.25, 12.43], [13.4, 1.95, 9.09], [5.23, 11.5, 3.75], [3.08, 13.17, 4.68], [4.27, 13.43, 13.06], [3.57, 8.66, 11.87], [9.62, 4.56, 8.78], [1.33, 0.73, 3.06], [11.56, 11.62, 6.72], [11.4, 12.35, 0.65], [7.23, 1.06, 5.08], [9.39, 10.8, 9.22], [9.38, 12.62, 5.08], [7.23, 14.24, 2.49], [1.47, 1.87, 7.71], [6.98, 1.42, 13.84], [12.23, 2.6, 1.79], [12.24, 8.5, 13.29], [8.17, 2.56, 11.43], [12.37, 1.81, 13.49], [4.73, 1.36, 2.34], [10.31, 3.74, 13.07], [3.73, 5.43, 12.08], [9.5, 5.3, 3.17], [5.22, 4.16, 7.77], [3.76, 2.44, 11.92], [7.96, 7.46, 1.98], [7.59, 5.85, 14.04], [11.78, 4.63, 6.86], [4.82, 0.26, 6.47], [11.5, 5.15, 10.88], [9.95, 0.17, 13.97], [6.64, 7.59, 9.94], [2.55, 8.83, 5.45], [2.53, 14.08, 9.18], [8.34, 14.09, 10.98], [0.94, 8.81, 8.96], [11.04, 6.85, 5.08], [11.57, 5.35, 1.13], [13.71, 11.4, 4.73], [0.01, 14.19, 10.68], [0.09, 4.39, 10.12], [2.98, 6.06, 6.01], [3.76, 2.78, 5.51], [9.41, 10.25, 3.51], [12.18, 10.22, 2.67], [4.84, 6.16, 0.14], [8.8, 1.96, 1.49], [3.81, 9.08, 2.89], [13.49, 7.16, 2.56], [0.38, 11.51, 12.7], [6.06, 3.41, 3.84], [3.52, 11.44, 11.13]], "Se": [[1.55, 5.18, 13.97], [6.06, 11.0, 6.15], [13.45, 8.27, 7.39], [6.28, 12.19, 14.08], [1.17, 10.23, 2.19], [4.84, 8.79, 14.14], [6.22, 5.14, 10.7], [0.29, 3.17, 2.13], [2.86, 5.51, 3.2], [4.85, 2.86, 0.18], [14.28, 7.83, 11.22], [14.42, 0.58, 5.31], [1.48, 1.74, 12.85], [10.95, 14.05, 3.56], [5.83, 7.19, 3.66], [10.83, 2.87, 5.16], [0.51, 5.1, 5.97], [6.21, 1.92, 8.68], [2.61, 3.4, 9.58], [7.3, 4.97, 6.38], [3.2, 13.05, 0.92], [13.53, 11.99, 9.41], [7.94, 13.56, 8.46], [14.1, 13.85, 1.57], [10.79, 8.51, 9.5], [11.63, 14.18, 7.35], [6.0, 11.29, 10.36], [10.93, 14.25, 10.85], [2.47, 6.79, 8.69], [10.24, 8.57, 0.56]]}}, "density": {"method": "The volume that VASP's r²SCAN+rVV10 gave after the learned potential's quench.", "known_error": "It was about 4% under the measured density in 32 chalcogenide glasses and films.", "g_per_cm3": 5.65}, "thermal_conductivity": {"method": "Calculated by the harmonic theory of Allen and Feldman, in r²SCAN+rVV10 without spin, by our plane-wave PAW DFT code. That relaxed the cell's atoms again at its volume, to 0.003 eV/Å, and found its force constants by perturbation theory, at 300 eV and Γ. They were interpolated to 4×4×4 wavevectors. The long-ranged forces of the Born charges are left out in this cell, where the filled and empty levels at that k-point, which may be a defect's, lie within 0.5 eV, and the levels there are smeared by 0.05 eV. A mode's diffusivity sums its couplings to the others by the heat flux, and we gave that sum's delta function a Gaussian's standard deviation of 0.34 meV, which is four spacings of the lower half of the modes. The modes have Bose–Einstein statistics, and the structure is frozen at every temperature. Anharmonicity, the long free paths of sound waves, any electrons' heat and a film's interfaces are left out.", "known_error": "It usually reads low, and it failed its check on changes. For about 35 chalcogenide glasses and films at room temperature, it gave a median of about 0.75 of the measured value, and 0.6 to 1.15 for eight in ten. Most bulk selenides read about 0.7, as did Ge₂Sb₂Te₅, the best-measured film, while one laboratory's films and two Te-rich glasses mostly read high. It followed the changes among bulk Ge–Ga–Se glasses, but among like tellurides it did worse than assuming none. Other temperatures are unchecked, and many such glasses soften or crystallise below 600 K.", "at_300_k_w_per_m_k": 0.169, "along_x_y_and_z_at_300_k_w_per_m_k": [0.16, 0.164, 0.182], "by_temperature_w_per_m_k": {"100 K": 0.156, "150 K": 0.164, "200 K": 0.166, "250 K": 0.168, "300 K": 0.169, "400 K": 0.169, "500 K": 0.17, "600 K": 0.17}}, "notes_on_the_results": {"remarks": ["1 of the 6 melts showed Bragg peaks at first, and ended amorphous only when cooled again, faster."]}, "run_times": ["r²SCAN+rVV10 relaxation, perturbation theory and Allen–Feldman sums in our DFT code (101 atoms): 987 s on 16 vCPUs (AMD EPYC)."]}